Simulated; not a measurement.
{"formula": "Cr2O5", "space_group": "P2_12_12_1", "property": "electric field gradients and quadrupole couplings", "method": {"name": "r²SCAN+U (U = 1 eV on Cr)", "program": "dft", "known_error": "In our tests on 74 crystals, none a known magnet or with a U, 83 quadrupole couplings lay typically 10% from the measured ones, but small ones can be far off, and in four salts with nearly degenerate d orbitals Fe's Mössbauer splittings were mostly 1.6 to 3 times too large."}, "notes": ["The gradients are for atoms at rest. Vzz is the tensor's principal value of largest size. A coupling is the size of eQVzz/h, for the isotope's tabulated quadrupole moment Q (Stone, IAEA, INDC(NDS)-0833, 2021). A site's number counts its element's sites in the structure's order.", "The gradients are those of the magnetic state, whose order, uneven filling of the orbitals or slight distortion can give a site a gradient or an asymmetry that the structure's symmetry forbids. Where it makes a site's atoms differ, the largest is given. An NQR line leaves out the hyperfine field of that order, which would split it.", "The remaining notes are on the crystal's structure and ground state.", "r²SCAN+U can choose the wrong magnetic order, or give one to a crystal that really has none."], "caution": "The crystal's structure or ground state is in some doubt; see the notes after the results.", "structure": {"cell": {"a": 4.854, "b": 8.609, "c": 9.212}, "sites": [["Cr", "4a", 0.1023, 0.03, 0.2798], ["Cr", "4a", 0.1166, 0.6573, 0.911], ["O", "4a", 0.038, 0.0089, 0.455], ["O", "4a", 0.0786, 0.3144, 0.5194], ["O", "4a", 0.1809, 0.1037, 0.7268], ["O", "4a", 0.1844, 0.5166, 0.3135], ["O", "4a", 0.2298, 0.2051, 0.259]], "relaxed_in": "r²SCAN+U (U = 1 eV on Cr)", "starting_structure": "a calculated one from the Materials Project"}, "values": {"sites": {"Cr1": {"Vzz_1e21_V_per_m2": 3.02, "asymmetry": 0.15, "isotope": "53Cr", "quadrupole_coupling_size_MHz": 11.0, "highest_NQR_line_MHz": 5.5}, "Cr2": {"Vzz_1e21_V_per_m2": 2.94, "asymmetry": 0.67, "isotope": "53Cr", "quadrupole_coupling_size_MHz": 10.7, "highest_NQR_line_MHz": 5.73}, "O1": {"Vzz_1e21_V_per_m2": 4.88, "asymmetry": 0.46, "Vzz_axis": "at 23° to its shortest bond (to Cr)", "isotope": "17O", "quadrupole_coupling_size_MHz": 3.02, "highest_NQR_line_MHz": 0.872}, "O2": {"Vzz_1e21_V_per_m2": -8.47, "asymmetry": 0.6, "Vzz_axis": "at 69° to its shortest bond (to Cr)", "isotope": "17O", "quadrupole_coupling_size_MHz": 5.24, "highest_NQR_line_MHz": 1.48}, "O3": {"Vzz_1e21_V_per_m2": 4.61, "asymmetry": 0.3, "Vzz_axis": "towards a neighbouring Cr", "isotope": "17O", "quadrupole_coupling_size_MHz": 2.85, "highest_NQR_line_MHz": 0.842}, "O4": {"Vzz_1e21_V_per_m2": 4.33, "asymmetry": 0.22, "Vzz_axis": "towards a neighbouring Cr", "isotope": "17O", "quadrupole_coupling_size_MHz": 2.68, "highest_NQR_line_MHz": 0.796}, "O5": {"Vzz_1e21_V_per_m2": 4.45, "asymmetry": 0.49, "Vzz_axis": "at 23° to its shortest bond (to Cr)", "isotope": "17O", "quadrupole_coupling_size_MHz": 2.75, "highest_NQR_line_MHz": 0.792}}}, "ground_state": {"method": "r²SCAN+U", "program": "dft", "energy_above_hull_meV_per_atom": 60, "magnetic_order": "ferromagnetic", "kind_of_order_is_decided_in_this_method": false}, "notes_on_the_results": {"notes": ["By Löwdin's projections, O1's p orbital along the axis of Vzz holds 1.50 electrons, and the two across it 1.61 each on average; O2's p orbital along the axis of Vzz holds 1.71 electrons, and the two across it 1.49 each on average; O3's p orbital along the axis of Vzz holds 1.50 electrons, and the two across it 1.61 each on average. These counts move charge from anions to cations, so they compare only between sites with like neighbours, and to about 0.03 electron. In our tests such counts followed large changes of a gradient, but not always those of about 10%.", "The remaining notes are on the crystal's structure and ground state.", "The magnetic order is undecided, since the lowest states are too close to rank with confidence.", "The electrons with a U may settle in several states, and this is the lowest that a search found in this cell.", "In our tests on oxides of tetravalent or pentavalent Cr, so narrow a gap in r²SCAN with a U was typically a quarter of HSE06's. So it may be several times too narrow, though the only one that we could set against measurement was too wide."]}, "run_times": {"this_property": ["r²SCAN+U single point with electric field gradients (28 atoms, 108 k-points, spin-polarised): 67 s on 16 vCPUs (AMD EPYC).", "r²SCAN+U single point (28 atoms, 108 k-points, spin-polarised): 81 s on 16 vCPUs (AMD EPYC).", "Together these used 39 vCPU-minutes."]}}